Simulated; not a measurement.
{"formula": "SrNi5Sb2", "space_group": "Immm", "property": "Mössbauer parameters", "of": {"nucleus": "121Sb"}, "method": {"name": "r²SCAN", "program": "dft", "known_error": "In our tests its isomer shifts missed 16 measured ones by 0.5 mm/s on average, and its quadrupole couplings missed 83 measured ones of various elements, three of them Sb's, by 10% in the median."}, "notes": ["The parameters are for atoms at rest. Velocities are for the γ ray of 37.13 keV. The coupling is eQVzz, for the ground level's tabulated quadrupole moment Q of −543 mb (Stone, IAEA, INDC(NDS)-0833, 2021).", "The isomer shift is against InSb, from the density at the nucleus by a straight line that is fitted to the measured shifts of 16 sites. In our tests that line put InSb itself at +0.47 mm/s, and not at zero. How well it ranks similar crystals hasn't been tested.", "Spin–orbit coupling is left out, which can move the gradients at and beside Sb. In our tests it moved some heavy elements' by next to nothing, and Bi's in Bi₂Se₃ by over half."], "structure": {"cell": {"a": 3.966, "b": 6.71, "c": 10.02}, "sites": [["Sr", "2a", 0, 0, 0], ["Ni", "2d", 0.5, 0, 0.5], ["Ni", "8l", 0, 0.1767, 0.375], ["Sb", "4j", 0.5, 0, 0.2554]], "relaxed_in": "r²SCAN", "starting_structure": "a guess, made by putting other elements into a known structure and scaling its cell"}, "values": {"sites": {"Sb": {"isomer_shift_mm_per_s": 2.0, "quadrupole_coupling_mm_per_s": 4.29, "Vzz_1e21_V_per_m2": -9.79, "asymmetry": 0.73, "Vzz_axis": "along c (towards a neighbouring Ni)"}}}, "ground_state": {"method": "r²SCAN", "program": "dft", "energy_above_hull_meV_per_atom": 175, "magnetic_order": "none"}, "notes_on_the_results": {"notes": ["By Löwdin's projections, Sb's valence shell holds 1.55 s and 3.71 p electrons, of which the p orbital along the axis of Vzz holds 1.27 electrons, and the two across it 1.22 each on average. These counts move charge from anions to cations, so they compare only between sites with like neighbours, and to about 0.03 electron. In our tests an imbalance of under 0.2 electron followed the gradient poorly. In a few test crystals an s electron was worth about −19 mm/s of shift, and a p electron +1."]}, "run_times": {"this_property": ["r²SCAN single point with electric field gradients, 2 runs (8 atoms): 16 s (1,536 k-points) and 30 s (3,072 k-points) on 16 vCPUs (AMD EPYC).", "r²SCAN single point (8 atoms, 675 k-points): 33 s on 4 vCPUs (AMD EPYC).", "Together these used 14 vCPU-minutes."]}}